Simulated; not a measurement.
{"formula": "LaCuIn4", "space_group": "Cmcm", "property": "relaxed structure and formation energy", "method": {"name": "r²SCAN", "program": "dft", "known_error": "On alloys and other crystals with few anions or none in our tests, it missed measured formation enthalpies by 0.05 eV per atom and volumes by 1.5% on average. Its competing phases and elements may have used any of our builds. Put on one zero, their energies agreed within 0.13 meV per atom in nine of ten, but about one magnetic run in fifty ended in another state."}, "notes": ["A learned potential took the relaxation's first steps, and DFT finished it. No distortion of lower symmetry was looked for, except any that an order of spins or orbitals brings, so the crystal may be unstable against one.", "The hull is built from a list of measured and predicted phases of these elements, in the same method. Most of those were relaxed by a learned potential and then loosely by DFT, which in a few left the potential's cell as it was.", "In our tests the cohesive energies of 22 transition metals missed by 0.4 eV per atom on average, and a compound carries its elements' errors in proportion.", "The states at the Fermi level are averaged over about 0.1 eV.", "A label such as In1 counts that element's sites, in the structure's order.", "The formation energy is relative to double hcp La, fcc Cu and tetragonal In.", "Our list of phases has no other structure of this formula, so none was compared."], "structure": {"cell": {"a": 4.5, "b": 17.284, "c": 7.329}, "sites": [["La", "4c", 0, 0.3868, 0.25], ["Cu", "4c", 0, 0.7282, 0.25], ["In", "4a", 0, 0, 0], ["In", "4c", 0, 0.5768, 0.25], ["In", "8f", 0, 0.1869, 0.0485]], "relaxed_in": "r²SCAN", "before_relaxation": {"source": "a calculated one from the Alexandria database", "space_group": "Cmcm", "cell": {"a": 4.534, "b": 17.357, "c": 7.444}, "sites": [["La", "4c", 0, 0.3849, 0.25], ["Cu", "4c", 0, 0.7279, 0.25], ["In", "4a", 0, 0, 0], ["In", "4c", 0, 0.575, 0.25], ["In", "8f", 0, 0.1861, 0.0475]]}}, "values": {"formation_energy_eV_per_atom": -0.422, "energy_above_hull_meV_per_atom": 1, "cohesive_energy_eV_per_atom": 3.33, "band_gap_eV": 0.0, "states_at_fermi_level_per_eV_per_atom": 0.32, "unenhanced_sommerfeld_coefficient_mJ_per_K2_per_mol_of_atoms": 0.76, "density_g_per_cm3": 7.71, "volume_Å3_per_atom": 23.75, "magnetic_order": "none", "dimensions_of_bonding": 3, "is_polar": false, "nearest_neighbours_Å": {"Cu–In": 2.62, "In–In": 2.95, "La–In": 3.28}, "neighbours": {"La": "13 In at 3.28 to 3.76 Å and 2 Cu at 3.55 Å", "Cu": "7 In (1 at 2.62, 2 at 2.63 and 4 at 2.78 Å) and 2 La at 3.55 Å", "In1": "8 In (4 at 3.19, 2 at 3.25 and 2 at 3.66 Å) and 4 La at 3.50 Å [cuboctahedron]", "In2": "1 Cu at 2.62 Å, 8 In (4 at 3.19 and 4 at 3.30 Å) and 3 La (1 at 3.28 and 2 at 3.72 Å) [cuboctahedron]", "In3": "3 Cu (1 at 2.63 and 2 at 2.78 Å), 6 In at 2.95 to 3.30 Å and 3 La (2 at 3.39 and 1 at 3.76 Å)"}, "lowest_mixture_of_other_formulas": [{"formula": "LaCuIn3", "space_group": "I4mm", "share_of_atoms": 0.417, "formation_energy_eV_per_atom": -0.489, "structure_is_by_analogy": true}, {"formula": "LaIn3", "space_group": "P6_3/mmc", "share_of_atoms": 0.333, "formation_energy_eV_per_atom": -0.598, "structure_is_by_analogy": true}, {"formula": "CuIn2", "space_group": "Fm-3m", "share_of_atoms": 0.25, "formation_energy_eV_per_atom": -0.078, "structure_is_by_analogy": true}], "energy_above_that_mixture_meV_per_atom": 1}, "notes_on_the_results": {"notes": ["The relaxed crystal is itself among the listed phases, one from Alexandria.", "No lower state came from starting with parallel or opposed spins."]}, "run_times": {"relaxation_and_ground_state": ["The learned potential PET-MAD, first guess at the structure, which DFT may not use (12 atoms): 18 s on 4 vCPUs (Intel Xeon).", "r²SCAN single point, 2 runs (12 atoms): 12 s (144 k-points, light settings) and 20 s (40 k-points, spin-polarised) on 4 vCPUs (AMD EPYC).", "r²SCAN single point, 9 runs: from 8 s (12 atoms, 144 k-points, spin-polarised, light settings) to 54 s (24 atoms, 72 k-points, spin-polarised, light settings) on 16 vCPUs (AMD EPYC), summing to 3.0 min.", "r²SCAN relaxation (12 atoms, 160 k-points, 5 steps): 12 s on 16 vCPUs (AMD EPYC).", "r²SCAN single point with band energies (12 atoms, 162 k-points, bands at 152 k-points): 25 s on 16 vCPUs (Intel Xeon).", "Together these used 60 vCPU-minutes."]}}